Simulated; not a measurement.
{"formula": "NbW4", "space_group": "C2/m", "property": "optical response and colour of a metal", "method": {"name": "r²SCAN", "program": "dft", "known_error": "In our tests on 21 metals, its reflectance near 633 nm missed the measured one by 4 percentage points in the median, but by 19 to 28 in copper, TiN and AuAl₂, and in an earlier test by 38 in VN."}, "notes": ["The spectrum is that of independent particles, without local fields or spin–orbit coupling. The free electrons' damping isn't calculated, but taken as 0.1 eV. The transitions between bands are smeared by 0.1 eV, and their lifetimes, which would smooth peaks and dips, are left out.", "A reflectance is a flat surface's at normal incidence, and the colour is that of its mirror reflection in daylight. They and ε are means over polarisations. The film is free-standing and has that mean ε, and the sunlight is AM1.5G. The sphere is far smaller than the wavelength, and a value for a range is a mean over photon energy.", "The lowest plasmon is taken as the first energy at which ε₁ rises through zero with an ε₂ under 2, or under 5 if that zero is sharp. The strongest peak of energy loss can lie far higher. Over 8 eV ε₁ often grazes zero, so the plasmon can be many eV wide, and another zero could have counted. Its energy hasn't been tested against measurement."], "structure": {"cell": {"a": 13.163, "b": 4.513, "c": 2.76, "beta": 98}, "sites": [["Nb", "2a", 0, 0, 0], ["W", "4i", 0.2009, 0, 0.7974], ["W", "4i", 0.3983, 0, 0.5987]], "relaxed_in": "r²SCAN", "starting_structure": "a calculated one from the Alexandria database"}, "values": {"unscreened_plasma_energy_of_free_electrons_eV": 7.09, "least_unscreened_plasma_energy_over_polarisations_eV": 6.99, "polarisation_of_plasmon_and_onset": "none, as they are those of the mean ε", "lowest_plasmon_eV": 15.44, "interband_onset_eV": null, "reflectance_percent": {"450 nm": 53, "550 nm": 54, "633 nm": 58, "650 nm": 59}, "permittivity_at_633_nm": {"ε1": -2.4, "ε2": 24}, "interband_ε2": {"0.5 eV": 24, "0.75 eV": 22, "1 eV": 36, "1.25 eV": 34, "1.5 eV": 30, "2 eV": 23, "3 eV": 21, "5 eV": 22}, "plasmonic_quality_−ε1/ε2_at_633_nm": 0.1, "colour_CIELAB": {"L*": 79, "a*": 2, "b*": 2, "C*": 3}, "sunlight_absorbed_by_an_opaque_piece_percent": 36, "daylight_through_a_10_nm_film_percent": 20, "width_of_hyperbolic_range_eV": 0.0, "absorption_of_a_small_sphere_in_water_um2_per_um3": {"400 to 700 nm": 11, "700 to 1350 nm": 4.2}, "mean_interband_ε2_from_800_to_2500_nm": 30}, "ground_state": {"method": "r²SCAN", "program": "dft", "energy_above_hull_meV_per_atom": 9, "magnetic_order": "none"}, "notes_on_the_results": {"notes": ["The free electrons' plasma energy is 7.09 eV (7.2 along b, 7.1 at 10° from c and 7.0 at 18° from a). The mean ε₁ first rises through zero at 2.16 eV, but with an ε₂ of 22 that is too damped to count as a plasmon. The lowest zero that is sharp, or has little loss, is the plasmon at 15.44 eV.", "Up to 8 eV, the mean ε₂ of the transitions between bands has local peaks of 37 at 1.1 eV and 26 at 5.4 eV. It is already over 1 at 0.3 eV, the lowest energy that is looked at, so no onset is given. A clear window, in which it stays under 1 just above the plasmon, is looked for only where the plasmon lies under 5 eV.", "The absorption of a small sphere of it in water has no strong, clear peak between 0.5 and 5 eV. The sphere's plasmon needs ε₁ near −3.5 and a small ε₂.", "From 3.24 eV to 3.49 eV, ε₁ is negative for one polarisation and positive for another, and that is the widest of several such stretches. But to count as hyperbolic it has to be larger in size than ε₂ in both, and no such range is 0.05 eV wide. Within that stretch it comes nearest at 3.41 eV, where ε is −0.43 + 18i at 34° from a and 0.42 + 17i at 42° from c."]}, "run_times": {"this_property": ["r²SCAN single point with independent-particle optics (5 atoms, 780 k-points, 50 empty bands): 26 min on 4 vCPUs (AMD EPYC)."]}}